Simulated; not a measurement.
{"formula": "Au2Zn4Sn", "space_group": "P4_2/mnm", "property": "orbital make-up of the electronic states", "method": {"name": "r²SCAN, with Löwdin's projections of the states", "program": "our DFT code", "known_error": "In our tests on 61 crystals, our DFT code and VASP agreed within 0.05 eV on a centre and 1 point on a share nine times in ten, but another choice of orbitals often changes a share by 10 to 60% of itself, and typically moves a centre by 0.1 eV, or by 0.3 for an early metal's d and 0.7 for a metal's p."}, "notes": ["Our DFT code projects the states on free atoms' orbitals, made orthogonal by Löwdin's method, and our own script averages over energy, so counts and shares are approximate.", "A shell's centre is the mean energy of the middle 80% of its filled states, over all its element's atoms, and its marks are the means around their 10% and 90% points. Its count includes its share of the bonds, so a formally empty shell has one too.", "In our tests against measurement (in arXiv:1505.05245 and arXiv:2007.11150), r²SCAN put the d states of Zn and Cd 1.6 to 3.2 eV too high.", "Energies are from the Fermi level, and states are counted down to −12 eV, or −17 for Zn 3d, Sn 5s and Sn 5p. A shell may have gaps between its marks, so its centre is a mean and needn't be a level. Weight in a distant band can pull a mark far out, and the centre too.", "Densities of states are of both spins, and are converged to about 5%, except beside narrow peaks and in dips. Those at the Fermi level are averaged over about 0.1 eV, so beside a steep edge they take in its tail.", "These states are calculated without spin–orbit coupling, which would split Au 5d and Sn 5p."], "caution": "Some of these results are doubtful; see the notes after them.", "structure": {"cell": {"a": 8.646, "c": 3.351}, "sites": [["Au", "4f", 0.2949, 0.2949, 0], ["Zn", "8i", 0.1629, 0.5669, 0], ["Sn", "2a", 0, 0, 0]], "relaxed_in": "r²SCAN", "starting_structure": "a calculated one from the Alexandria database"}, "values": {"filled_shells": {"Au 5d": {"electrons_per_atom": 9.7, "centre_eV": -5.14, "lower_mark_eV": -7.0, "upper_mark_eV": -3.8}, "Zn 3d": {"electrons_per_atom": 10.0, "centre_eV": -7.61, "lower_mark_eV": -8.1, "upper_mark_eV": -6.8}, "Sn 5s": {"electrons_per_atom": 1.8, "centre_eV": -6.71, "lower_mark_eV": -9.7, "upper_mark_eV": -2.1}, "Sn 5p": {"electrons_per_atom": 2.9, "centre_eV": -3.26, "lower_mark_eV": -7.5, "upper_mark_eV": -0.5}}, "states_at_the_fermi_level_per_eV_per_atom": 0.32, "mean_states_per_eV_per_atom_in_ranges_from_the_fermi_level": {"−1.5 to 0 eV": 0.33, "−0.3 to 0 eV": 0.33, "0 to 0.3 eV": 0.29, "0 to 1.5 eV": 0.27}, "shares_at_the_fermi_level_percent": {"Sn 5p": 27, "Au 5d": 6, "Sn 5s": 2, "Zn 3d": 1, "the rest": 63}, "states_at_the_fermi_level_per_eV_per_atom_of_its_element": {"Au 5d": 0.064, "Zn 3d": 0.006, "Sn 5s": 0.054, "Sn 5p": 0.61}}, "ground_state": {"method": "r²SCAN", "program": "our DFT code", "energy_above_hull_meV_per_atom": 99, "magnetic_order": "none"}, "notes_on_the_results": {"notes": ["Within 1.5 eV of the Fermi level the density of states, per eV and atom and averaged over about 0.1 eV, is highest (0.36) at −0.85 eV. Within 1.5 eV of the Fermi level it is lowest (0.22) at +0.70 eV.", "The rest of the states lies in shells that aren't named, such as most elements' outer s, or in no orbital, as between the atoms. At the Fermi level it is so large that the named shells are a poor description. Most metals' empty p shells aren't projected on, so their neighbours' counts and shares take in part of that weight.", "The remaining notes are on the crystal's structure and ground state.", "Started from a learned potential's guess instead, DFT relaxes the crystal into another form, with space group P4_2/mnm and 17.73 Å³ per atom, which is 15 meV per atom lower, and which the energy above the hull doesn't count."]}, "run_times": {"this_property": ["Our DFT code, r²SCAN single point with density of states (14 atoms, 176 k-points, 1,280-point k-mesh for the density of states): 51 s on 16 vCPUs (Intel Xeon)."]}}